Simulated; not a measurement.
{"formula": "Y2CSe", "space_group": "R3m", "property": "orbital make-up of the electronic states", "method": {"name": "r²SCAN, with Löwdin's projections of the states", "program": "our DFT code", "known_error": "In our tests on 61 crystals, our DFT code and VASP agreed within 0.05 eV on a centre and 1 point on a share nine times in ten, but another choice of orbitals often changes a share by 10 to 60% of itself, and typically moves a centre by 0.1 eV, or by 0.3 for an early metal's d and 0.7 for a metal's p."}, "notes": ["Our DFT code projects the states on free atoms' orbitals, made orthogonal by Löwdin's method, and our own script averages over energy, so counts and shares are approximate.", "A shell's centre is the mean energy of the middle 80% of its filled states, over all its element's atoms, and its marks are the means around their 10% and 90% points. Its count includes its share of the bonds, so a formally empty shell has one too.", "Energies are from the valence-band top, and states are counted down to −17 eV. A shell may have gaps between its marks, so its centre is a mean and needn't be a level. Weight in a distant band can pull a mark far out, and the centre too.", "The shares of the highest filled and the lowest empty state are means over any states that are degenerate with them. Those within 0.3 eV can differ, since a flatter band nearby can outweigh that state.", "The rest of the states lies in shells that aren't named, such as most elements' outer s, or in no orbital, as between the atoms. Most metals' empty p shells aren't projected on, so their neighbours' counts and shares take in part of that weight.", "The d shell of Y is wide enough to take in part of the neighbours' states, so its weight in the filled states can be too high.", "These states are calculated without spin–orbit coupling, which would split Se 4p."], "structure": {"cell": {"a": 3.736, "c": 20.142}, "sites": [["Y", "3a", 0, 0, 0], ["Y", "3a", 0, 0, 0.2], ["C", "3a", 0, 0, 0.5989], ["Se", "3a", 0, 0, 0.7677]], "relaxed_in": "r²SCAN", "starting_structure": "a calculated one from the Alexandria database"}, "values": {"filled_shells": {"Y 4d": {"electrons_per_atom": 1.8, "centre_eV": null, "lower_mark_eV": null, "upper_mark_eV": -0.4}, "C 2p": {"electrons_per_atom": 3.4, "centre_eV": -0.79, "lower_mark_eV": -1.9, "upper_mark_eV": -0.3}, "Se 4p": {"electrons_per_atom": 4.7, "centre_eV": -2.7, "lower_mark_eV": -4.0, "upper_mark_eV": -1.0}}, "shares_within_0.3_eV_of_the_valence_band_top_percent": {"C 2p": 53, "Y 4d": 28, "Se 4p": 16, "the rest": 3}, "shares_within_0.3_eV_of_the_conduction_band_bottom_percent": {"Y 4d": 90, "C 2p": 3, "Se 4p": 3, "the rest": 5}, "shares_of_the_highest_filled_state_percent": {"C 2p": 40, "Se 4p": 37, "Y 4d": 22, "the rest": 1}, "shares_of_the_lowest_empty_state_percent": {"Y 4d": 95, "Se 4p": 1, "the rest": 5}}, "ground_state": {"method": "r²SCAN", "program": "our DFT code", "energy_above_hull_meV_per_atom": 72, "magnetic_order": "none"}, "notes_on_the_results": {"notes": ["Part of Y 4d lies far down, among the s bands, which pull its lower mark down to −8.9 eV, and can pull its centre too, which comes out at −2.26 eV, so neither is given as a value.", "The remaining notes are on the crystal's structure and ground state.", "The crystal lies 72 meV per atom above another structure of this formula, one from Alexandria in space group R-3m.", "At its size, the gap in r²SCAN is typically 20 to 40% too narrow, by our tests, and can be under half the real one."]}, "run_times": {"this_property": ["Our DFT code, r²SCAN single point with density of states (4 atoms, 9×9×9 k-mesh, 17×17×17 k-mesh for the density of states): 63 s on 4 vCPUs (Intel Xeon)."]}}